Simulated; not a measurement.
{"formula": "Mo2FeB2", "space_group": "Immm", "property": "plasma frequency and Fermi velocity", "method": {"name": "r²SCAN", "program": "The DFT code and BoltzTraP2 26.3.1", "known_error": "In our tests on 28 metals, its plasma frequencies missed the measured ones by 13% in the median and were mostly too high, most of all in the magnets Fe and FeSn, at 1.7 and 2.6 times the measured."}, "notes": ["BoltzTraP2 interpolated the bands from 1566 irreducible k-points. The sums over the Fermi surface are at 300 K, without spin–orbit coupling, averaged over magnetic domains. The plasma frequency is Drude's, unscreened. All electrons are taken to have one mean free path λ, which isn't calculated. Correlations that make electrons heavier are left out.", "These are the figures of the magnetic order that is given, and can change much with that order.", "The remaining notes are on the crystal's structure and ground state.", "r²SCAN puts the magnetic metals Cr, Fe and Co too low in energy beside many of their compounds, so one that has been made can seem unstable, most of all where that element is among its competing phases.", "A non-collinear magnetic order, of which none was calculated, may be lower.", "r²SCAN can give a metal moments that are too large, or that the real one lacks, and can choose the wrong order."], "caution": "The crystal's structure or ground state is in some doubt; see the notes after the results.", "values": {"plasma_frequency_eV": 3.31, "rms_fermi_velocity_1e5_m_per_s": 3.37, "resistivity_times_mean_free_path_1e-16_ohm_m2": 16.4, "lowest_plasma_frequency_eV": 3.09, "highest_plasma_frequency_eV": 3.47, "resistivity_times_mean_free_path_along_best_axis_1e-16_ohm_m2": 14.9, "resistivity_times_mean_free_path_along_worst_axis_1e-16_ohm_m2": 18.7}, "structure": {"cell": {"a": 3.122, "b": 4.645, "c": 7.141}, "sites": [["Mo", "4i", 0, 0, 0.2968], ["Fe", "2b", 0, 0.5, 0.5], ["B", "4g", 0, 0.3042, 0]], "relaxed_in": "r²SCAN", "starting_structure": "a calculated one from the Open Quantum Materials Database"}, "ground_state": {"method": "r²SCAN", "program": "dft", "energy_above_hull_meV_per_atom": 41, "magnetic_order": "antiferromagnetic"}, "notes_on_the_results": {"notes": ["The plasma frequency is 3.47 eV along b, 3.35 along c and 3.09 along a, with a root mean square of 3.31. On their own k-mesh, these sums have 0.38 states per eV and atom at the Fermi level.", "The resistivity times λ is 14.9 × 10⁻¹⁶ Ω m² along b, 16.0 along c and 18.7 along a, with a harmonic mean of 16.4.", "The remaining notes are on the crystal's structure and ground state.", "The crystal lies 41 meV per atom above another structure of this formula, one from the Materials Project in space group P4/mbm.", "In its magnetic order, a distortion strains the crystal by up to 0.2% and shifts atoms by up to 0.01 Å, which is averaged out in the structure that is given."]}, "run_times": {"this_property": ["r²SCAN single point with band energies, 6 runs (10 atoms, 1,024 k-points, spin-polarised): from 17 s (bands at 216 k-points) to 24 s (bands at 783 k-points) on 16 vCPUs (AMD EPYC), summing to 2.1 min.", "BoltzTraP2, band interpolation and Boltzmann transport, 3 runs (10 atoms, 14 bands): from 5 s (216 irreducible k-points) to 14 s (1,566 irreducible k-points) on 4 vCPUs (Intel Xeon), summing to 26 s.", "Together these used 36 vCPU-minutes."]}}